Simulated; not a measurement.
{"material": "PtSn on AlGaN₂(0001)", "family": "contacts to nitride semiconductors", "design": {"semiconductor": "AlGaN2", "face": "(0001)", "contact": "PtSn"}, "name": "PtSn on AlGaN₂(0001)", "semiconductor": "AlGaN2", "semiconductor_face": "(0001)", "contact": "PtSn", "contact_structure": "relaxed from COD 1539840", "contact_space_group": "P6_3/mmc", "spin": "none, so any magnetic order is left out", "terminating_element": null, "segregated_element": null, "method": "Periodic cells of alternating semiconductor and contact, each with two interfaces and its own orientation of the contact, which takes the strain. The learned potential PET-MAD chose each cell's endings and arrangement. Our DFT code then relaxed all but the semiconductor's middle in r²SCAN (PAW, 480 eV). A barrier joins r²SCAN's Fermi level to the bulk's HSE06 band edges through the electrostatic potential in that middle, with spin–orbit coupling in the valence edge. It is the named face's, and the interface energy is the mean of that face's and the opposite one's. The interface energy is against the bulk semiconductor and the strained contact, whose strain energy is the learned potential's, at the chemical potentials given, which are in the middle of any range that is left free, and against the pure element for any added atoms. That with no reservoir has each cell at the potentials that favour it least, of those that the two crystals allow with the difference between the two mixed elements held as given. A relaxation has settled once its forces are under 0.12 eV/Å and the next step promises under 0.03 eV, or once they are under 0.35 eV/Å and two steps have gained under 0.03 eV.", "check_against_measurements": {"summary": "This method failed its comparison with measurements on such contacts. Against published electron barriers of 13 contacts on GaN and AlN, it was 1.16 eV off (root mean square), though studies of n-type and p-type layers differ by more than that among themselves. Within one study, the difference between two contacts was 1.00 eV off, which is worse than the 0.42 eV of predicting none. AlGaN₂, BN, most compounds and interface energies are unchecked. That comparison came before the search was made to favour stoichiometric faces, and a rerun of most of its cases was still worse than predicting none. The calculated gaps of GaN and AlN are 3.15 and 5.61 eV, against a measured 3.43 (Liu et al., MRS Proceedings) and 6.02 (Physical Review B 82, 075208, 2010). So these values are this method's, and aren't known to be a real contact's.", "properties": {}}, "notes": ["across this face the ordered alloy is a stack of pure planes, and each face is tried with only three of its four endings, so which parent compound's layer the contact meets, and a surplus of up to a plane, needn't be a preference", "on this polar face the barrier is rough, as the potential's slope in the semiconductor's middle is followed in a straight line to the face", "every interface is clean and at 0 K; the search lets the outer 3 to 4 Å of each crystal mix, which for a reactive metal can take up most or all of the contact, as that may be only 11 Å thick", "the search is short and can miss the lowest arrangement, and the barriers have no image lowering or band bending", "the k-mesh is shifted to leave out the zone's centre, so states at a band's very edge aren't sampled; a negative barrier means that the Fermi level lies in the band, and its size is rough", "VASP supplied the band edges' small steps from the k-mesh to the true extrema, and the spin–orbit shift", "the two mixed elements' chemical potentials differ as the energies of formation of AlN and GaN do, or as nearly as the contact allows", "in choosing the cells, any more or less N than a stoichiometric face has was priced at whichever end of the semiconductor's range of chemical potentials favours it least", "AlGaN₂ is an ordered crystal, which stands for the alloy with equal parts", "the search could add or remove outer atoms, so the element that meets the contact needn't be the one that usually ends this face"], "electron_barrier_eV": 1.49, "hole_barrier_eV": 2.7, "hse06_band_gap_eV": 4.18, "interface_energy_J_per_m2": 1.76, "interface_energy_with_no_reservoir_J_per_m2": 2.04, "values_are": "means over the cells", "cells_without_a_result": 0, "barrier_standard_error_eV": 0.27, "barrier_standard_error_is": "from these cells' scatter", "chemical_potentials_against_the_elements_eV": {"Al": -2.6, "Ga": -0.65, "N": -0.65, "Pt": -0.67, "Sn": -0.67}, "cells": [{"contact_face": "(10-10)", "contact_strains_percent": [1.4, -0.5], "area_angstrom2": 68.5, "formula": "Al32Ga42N72Pt24Sn21", "electron_barrier_eV": 1.76, "hole_barrier_eV": 2.43, "interface_energy_J_per_m2": 1.65, "rough_electron_barrier_at_the_opposite_face_eV": 2.37, "k_mesh": [6, 2, 1], "largest_force_eV_per_angstrom": 0.088, "relaxation_settled": true, "thickest_mixed_layer_angstrom": 0.0, "contact_atoms": 45, "contact_atoms_over_3.6_angstrom_from_the_semiconductors": 28, "structure_from_the_learned_potential": {"lattice_angstrom": [[0.0, 5.448, 0.0], [-12.582, 0.0, 0.0], [2.628, -0.983, 37.282]], "species": ["Sn", "Sn", "Sn", "Pt", "Pt", "Pt", "Pt", "Pt", "Pt", "Sn", "Sn", "Sn", "Ga", "Ga", "N", "N", "N", "N", "N", "N", "N", "N", "Ga", "Ga", "Ga", "Ga", "Ga", "Ga", "Ga", "Ga", "N", "N", "N", "N", "N", "N", "N", "N", "Al", "Al", "Al", "Al", "Al", "Al", "Al", "Al", "N", "N", "N", "N", "N", "N", "N", "N", "Ga", "Ga", "Ga", "Ga", "Ga", "Ga", "Ga", "Ga", "N", "N", "N", "N", "N", "N", "N", "N", "Al", "Al", "Al", "Al", "Al", "Al", "Al", "Al", "N", "N", "N", "N", "N", "N", "N", "N", "Ga", "Ga", "Ga", "Ga", "Ga", "Ga", "Ga", "Ga", "N", "N", "N", "N", "N", "N", "N", "N", "Al", "Al", "Al", "Al", "Al", "Al", "Al", "Al", "N", "N", "N", "N", "N", "N", "N", "N", "Ga", "Ga", "Ga", "Ga", "Ga", "Ga", "Ga", "Ga", "N", "N", "N", "N", "N", "N", "N", "N", "Al", "Al", "Al", "Al", "Al", "Al", "Al", "Al", "N", "N", "N", "N", "N", "N", "N", "N", "Ga", "Ga", "Ga", "Ga", "Ga", "Ga", "Ga", "Ga", "Pt", "Pt", "Pt", "Pt", "Pt", "Pt", "Sn", "Sn", "Sn", "Sn", "Sn", "Sn", "Pt", "Pt", "Pt", "Pt", "Pt", "Pt", "Sn", "Sn", "Sn", "Sn", "Sn", "Sn", "Pt", "Pt", "Pt", "Pt", "Pt", "Pt", "Sn", "Sn", "Sn"], "cartesian_positions_angstrom": [[-7.907, 0.064, -15.238], [-3.625, 0.081, -15.158], [-12.102, 0.079, -15.048], [-5.79, 4.122, -14.113], [-9.946, 1.413, -14.012], [-5.802, 1.443, -14.096], [-9.952, 4.188, -13.995], [-1.598, 1.482, -13.866], [-1.599, 4.157, -13.859], [-7.903, 2.792, -12.857], [-11.907, 2.79, -12.701], [-3.821, 2.798, -12.714], [-6.067, 0.039, -12.193], [-1.57, 0.158, -11.822], [-11.139, 2.716, -10.638], [-7.85, 2.742, -10.666], [-4.61, 2.723, -10.594], [-0.148, -0.005, -10.477], [-3.015, 5.443, -10.461], [-9.463, 5.438, -10.57], [-6.244, 0.006, -10.388], [-1.583, 2.696, -10.372], [-9.492, 1.794, -10.043], [-11.047, 4.572, -10.014], [-6.259, 1.901, -9.906], [-7.949, 4.557, -9.906], [-4.592, 4.522, -9.851], [-0.044, 1.796, -9.779], [-3.101, 1.792, -9.762], [-1.554, 4.402, -9.609], [-9.443, 1.845, -8.004], [-11.032, 4.538, -7.968], [-6.286, 1.843, -7.95], [-4.696, 4.534, -7.904], [-7.862, 4.542, -7.945], [-12.57, 1.8, -7.833], [-3.161, 1.798, -7.815], [-1.572, 4.522, -7.724], [-9.456, 0.017, -7.411], [-6.296, 0.005, -7.371], [-10.994, 2.74, -7.352], [-7.884, 2.732, -7.368], [-1.566, 2.687, -7.243], [-4.725, 2.725, -7.296], [-12.551, 5.437, -7.276], [-3.153, 5.442, -7.246], [-9.436, 0.009, -5.484], [-10.996, 2.731, -5.445], [-6.296, 5.454, -5.465], [-7.868, 2.725, -5.463], [-3.159, 5.443, -5.377], [-4.732, 2.727, -5.414], [0.016, -0.004, -5.394], [-1.572, 2.708, -5.372], [-10.988, 4.54, -4.763], [-12.561, 1.816, -4.751], [-7.872, 4.545, -4.788], [-9.434, 1.813, -4.776], [-4.739, 4.542, -4.75], [-6.307, 1.815, -4.767], [-1.566, 4.538, -4.747], [-3.156, 1.816, -4.74], [-11.009, 4.54, -2.798], [-12.582, 1.816, -2.798], [-7.864, 4.54, -2.798], [-9.436, 1.816, -2.798], [-4.718, 4.54, -2.798], [-6.291, 1.816, -2.798], [-1.573, 4.54, -2.798], [-3.145, 1.816, -2.798], [-9.436, 0.0, -2.226], [-11.009, 2.724, -2.226], [-6.291, 5.448, -2.226], [-7.864, 2.724, -2.226], [-3.145, 5.448, -2.226], [-4.718, 2.724, -2.226], [0.0, 0.0, -2.226], [-1.573, 2.724, -2.226], [-9.436, 0.0, -0.334], [-11.009, 2.724, -0.334], [-6.291, 5.448, -0.334], [-7.864, 2.724, -0.334], [-3.145, 5.448, -0.334], [-4.718, 2.724, -0.334], [0.0, 0.0, -0.334], [-1.573, 2.724, -0.334], [-11.009, 4.54, 0.334], [-12.582, 1.816, 0.334], [-7.864, 4.54, 0.334], [-9.436, 1.816, 0.334], [-4.718, 4.54, 0.334], [-6.291, 1.816, 0.334], [-1.573, 4.54, 0.334], [-3.145, 1.816, 0.334], [-11.009, 4.54, 2.3], [-12.582, 1.816, 2.3], [-7.864, 4.54, 2.3], [-9.436, 1.816, 2.3], [-4.718, 4.54, 2.3], [-6.291, 1.816, 2.3], [-1.573, 4.54, 2.3], [-3.145, 1.816, 2.3], [-9.436, 0.0, 2.872], [-11.009, 2.724, 2.872], [-6.291, 5.448, 2.872], [-7.864, 2.724, 2.872], [-3.145, 5.448, 2.872], [-4.718, 2.724, 2.872], [0.0, 0.0, 2.872], [-1.573, 2.724, 2.872], [-9.437, 0.004, 4.774], [-11.01, 2.723, 4.768], [-6.292, 5.449, 4.767], [-7.865, 2.724, 4.768], [-3.146, 5.447, 4.771], [-4.72, 2.725, 4.777], [-0.001, 0.001, 4.768], [-1.573, 2.725, 4.777], [-11.011, 4.538, 5.422], [-12.577, 1.814, 5.426], [-7.863, 4.538, 5.422], [-9.437, 1.822, 5.432], [-4.722, 4.546, 5.424], [-6.297, 1.814, 5.425], [-1.57, 4.546, 5.424], [-3.146, 1.813, 5.422], [-1.565, 4.549, 7.399], [-4.725, 4.55, 7.399], [-11.01, 4.535, 7.388], [-7.862, 4.535, 7.389], [-6.295, 1.812, 7.399], [-12.577, 1.812, 7.4], [-9.436, 1.829, 7.408], [-3.145, 1.807, 7.407], [-4.727, 2.732, 7.92], [-1.564, 2.732, 7.922], [-9.436, 5.448, 7.926], [-3.145, 5.429, 7.963], [-7.856, 2.73, 7.975], [-11.016, 2.731, 7.975], [-6.309, -0.001, 7.975], [-12.563, -0.001, 7.974], [-9.438, 5.449, 9.805], [-4.707, 2.742, 9.819], [-1.587, 2.742, 9.823], [-3.146, 5.417, 9.901], [-12.533, 5.437, 9.889], [-6.341, 5.439, 9.891], [-7.827, 2.725, 9.895], [-11.047, 2.725, 9.896], [-3.148, 1.81, 10.353], [-9.437, 1.82, 10.499], [-0.049, 1.812, 10.566], [-6.243, 1.813, 10.566], [-7.932, 4.535, 10.624], [-10.944, 4.534, 10.627], [-4.758, 4.547, 10.6], [-1.534, 4.547, 10.602], [-9.429, 0.43, 12.684], [-9.432, 3.246, 12.679], [-0.978, 3.19, 12.744], [-5.29, 3.189, 12.743], [-0.984, 0.469, 12.747], [-5.286, 0.471, 12.746], [-3.134, 1.802, 13.718], [-7.399, 1.834, 13.794], [-11.458, 1.832, 13.801], [-9.436, 4.56, 15.063], [-1.022, 4.537, 15.064], [-5.258, 4.537, 15.064], [-3.139, 3.168, 16.133], [-7.364, 3.18, 16.202], [-11.507, 3.181, 16.208], [-3.138, 0.454, 16.149], [-7.352, 0.462, 16.198], [-11.52, 0.464, 16.204], [-1.048, 1.824, 17.329], [-5.234, 1.819, 17.305], [-9.433, 1.815, 17.414], [-3.132, 4.53, 18.548], [-7.38, 4.542, 18.592], [-11.499, 4.545, 18.597], [-5.257, 3.171, 19.683], [-9.451, 3.18, 19.816], [-1.019, 3.179, 19.719], [-5.26, 0.453, 19.686], [-9.444, 0.455, 19.814], [-1.024, 0.449, 19.707], [-3.136, 1.805, 20.788], [-7.329, 1.823, 20.932], [-11.549, 1.817, 20.972]]}, "structure_relaxed_in_r2scan": {"lattice_angstrom": [[0.0, 5.448, 0.0], [-12.582, 0.0, 0.0], [2.599, -0.989, 37.27]], "species": ["Sn", "Sn", "Sn", "Pt", "Pt", "Pt", "Pt", "Pt", "Pt", "Sn", "Sn", "Sn", "Ga", "Ga", "N", "N", "N", "N", "N", "N", "N", "N", "Ga", "Ga", "Ga", "Ga", "Ga", "Ga", "Ga", "Ga", "N", "N", "N", "N", "N", "N", "N", "N", "Al", "Al", "Al", "Al", "Al", "Al", "Al", "Al", "N", "N", "N", "N", "N", "N", "N", "N", "Ga", "Ga", "Ga", "Ga", "Ga", "Ga", "Ga", "Ga", "N", "N", "N", "N", "N", "N", "N", "N", "Al", "Al", "Al", "Al", "Al", "Al", "Al", "Al", "N", "N", "N", "N", "N", "N", "N", "N", "Ga", "Ga", "Ga", "Ga", "Ga", "Ga", "Ga", "Ga", "N", "N", "N", "N", "N", "N", "N", "N", "Al", "Al", "Al", "Al", "Al", "Al", "Al", "Al", "N", "N", "N", "N", "N", "N", "N", "N", "Ga", "Ga", "Ga", "Ga", "Ga", "Ga", "Ga", "Ga", "N", "N", "N", "N", "N", "N", "N", "N", "Al", "Al", "Al", "Al", "Al", "Al", "Al", "Al", "N", "N", "N", "N", "N", "N", "N", "N", "Ga", "Ga", "Ga", "Ga", "Ga", "Ga", "Ga", "Ga", "Pt", "Pt", "Pt", "Pt", "Pt", "Pt", "Sn", "Sn", "Sn", "Sn", "Sn", "Sn", "Pt", "Pt", "Pt", "Pt", "Pt", "Pt", "Sn", "Sn", "Sn", "Sn", "Sn", "Sn", "Pt", "Pt", "Pt", "Pt", "Pt", "Pt", "Sn", "Sn", "Sn"], "cartesian_positions_angstrom": [[-7.868, 0.064, -15.218], [-3.603, 0.089, -15.156], [-12.075, 0.08, -15.017], [-5.751, 4.125, -14.1], [-9.907, 1.42, -14.018], [-5.758, 1.454, -14.087], [-9.914, 4.181, -13.994], [-1.582, 1.5, -13.862], [-1.581, 4.162, -13.84], [-7.868, 2.788, -12.841], [-11.872, 2.789, -12.728], [-3.806, 2.81, -12.694], [-6.091, 0.046, -12.2], [-1.575, 0.184, -11.818], [-11.14, 2.719, -10.651], [-7.858, 2.742, -10.663], [-4.608, 2.721, -10.582], [-0.154, -0.006, -10.47], [-3.015, 5.44, -10.451], [-9.467, 5.444, -10.554], [-6.248, 0.008, -10.388], [-1.588, 2.692, -10.358], [-9.498, 1.8, -10.043], [-11.053, 4.572, -10.019], [-6.26, 1.902, -9.909], [-7.952, 4.558, -9.907], [-4.596, 4.52, -9.856], [-0.041, 1.798, -9.782], [-3.105, 1.787, -9.747], [-1.558, 4.399, -9.608], [-9.446, 1.848, -8.0], [-11.036, 4.536, -7.966], [-6.289, 1.844, -7.948], [-4.699, 4.535, -7.902], [-7.864, 4.541, -7.94], [-12.57, 1.8, -7.829], [-3.164, 1.797, -7.8], [-1.575, 4.521, -7.719], [-9.459, 0.017, -7.414], [-6.296, 0.006, -7.369], [-10.998, 2.741, -7.346], [-7.885, 2.733, -7.366], [-1.567, 2.687, -7.242], [-4.728, 2.727, -7.292], [-12.554, 5.436, -7.276], [-3.155, 5.439, -7.242], [-9.438, 0.009, -5.482], [-10.997, 2.731, -5.438], [-6.296, 5.455, -5.46], [-7.868, 2.725, -5.459], [-3.158, 5.441, -5.371], [-4.734, 2.727, -5.409], [0.014, -0.005, -5.391], [-1.572, 2.705, -5.369], [-10.989, 4.54, -4.764], [-12.562, 1.814, -4.752], [-7.874, 4.545, -4.79], [-9.435, 1.813, -4.777], [-4.74, 4.542, -4.75], [-6.308, 1.815, -4.767], [-1.566, 4.535, -4.749], [-3.158, 1.815, -4.742], [-11.009, 4.54, -2.798], [-12.582, 1.816, -2.798], [-7.864, 4.54, -2.798], [-9.436, 1.816, -2.798], [-4.718, 4.54, -2.798], [-6.291, 1.816, -2.798], [-1.573, 4.54, -2.798], [-3.145, 1.816, -2.798], [-9.436, 0.0, -2.226], [-11.009, 2.724, -2.226], [-6.291, 5.448, -2.226], [-7.864, 2.724, -2.226], [-3.145, 5.448, -2.226], [-4.718, 2.724, -2.226], [0.0, 0.0, -2.226], [-1.573, 2.724, -2.226], [-9.436, 0.0, -0.334], [-11.009, 2.724, -0.334], [-6.291, 5.448, -0.334], [-7.864, 2.724, -0.334], [-3.145, 5.448, -0.334], [-4.718, 2.724, -0.334], [0.0, 0.0, -0.334], [-1.573, 2.724, -0.334], [-11.009, 4.54, 0.334], [-12.582, 1.816, 0.334], [-7.864, 4.54, 0.334], [-9.436, 1.816, 0.334], [-4.718, 4.54, 0.334], [-6.291, 1.816, 0.334], [-1.573, 4.54, 0.334], [-3.145, 1.816, 0.334], [-11.009, 4.54, 2.3], [-12.582, 1.816, 2.3], [-7.864, 4.54, 2.3], [-9.436, 1.816, 2.3], [-4.718, 4.54, 2.3], [-6.291, 1.816, 2.3], [-1.573, 4.54, 2.3], [-3.145, 1.816, 2.3], [-9.436, 0.0, 2.872], [-11.009, 2.724, 2.872], [-6.291, 5.448, 2.872], [-7.864, 2.724, 2.872], [-3.145, 5.448, 2.872], [-4.718, 2.724, 2.872], [0.0, 0.0, 2.872], [-1.573, 2.724, 2.872], [-9.436, 0.003, 4.774], [-11.009, 2.723, 4.766], [-6.292, 5.448, 4.766], [-7.864, 2.724, 4.766], [-3.145, 5.447, 4.769], [-4.719, 2.724, 4.776], [0.001, 0.001, 4.766], [-1.572, 2.724, 4.776], [-11.011, 4.537, 5.425], [-12.576, 1.813, 5.428], [-7.862, 4.537, 5.425], [-9.436, 1.823, 5.433], [-4.722, 4.546, 5.424], [-6.298, 1.813, 5.426], [-1.569, 4.546, 5.425], [-3.145, 1.812, 5.425], [-1.564, 4.548, 7.394], [-4.726, 4.549, 7.393], [-11.011, 4.534, 7.387], [-7.862, 4.534, 7.387], [-6.297, 1.811, 7.393], [-12.576, 1.811, 7.396], [-9.437, 1.83, 7.402], [-3.145, 1.805, 7.405], [-4.73, 2.732, 7.924], [-1.561, 2.733, 7.929], [-9.437, 5.45, 7.931], [-3.145, 5.423, 7.971], [-7.857, 2.728, 7.986], [-11.016, 2.728, 7.986], [-6.308, -0.001, 7.983], [-12.565, -0.001, 7.984], [-9.438, 5.449, 9.798], [-4.707, 2.736, 9.812], [-1.588, 2.736, 9.82], [-3.144, 5.403, 9.9], [-12.53, 5.433, 9.891], [-6.344, 5.434, 9.89], [-7.824, 2.716, 9.899], [-11.05, 2.716, 9.899], [-3.149, 1.801, 10.336], [-9.436, 1.815, 10.523], [-0.055, 1.809, 10.579], [-6.236, 1.81, 10.576], [-7.932, 4.533, 10.63], [-10.941, 4.531, 10.631], [-4.76, 4.539, 10.62], [-1.53, 4.54, 10.624], [-9.432, 0.42, 12.694], [-9.436, 3.259, 12.7], [-0.957, 3.186, 12.764], [-5.308, 3.188, 12.758], [-0.967, 0.458, 12.767], [-5.299, 0.462, 12.759], [-3.134, 1.802, 13.66], [-7.409, 1.832, 13.758], [-11.447, 1.829, 13.775], [-9.435, 4.56, 15.071], [-1.018, 4.541, 15.076], [-5.257, 4.544, 15.063], [-3.142, 3.164, 16.108], [-7.358, 3.182, 16.187], [-11.496, 3.179, 16.211], [-3.139, 0.458, 16.143], [-7.351, 0.459, 16.183], [-11.512, 0.466, 16.202], [-1.05, 1.829, 17.304], [-5.238, 1.816, 17.291], [-9.422, 1.815, 17.411], [-3.132, 4.525, 18.535], [-7.38, 4.54, 18.585], [-11.495, 4.548, 18.594], [-5.26, 3.172, 19.677], [-9.447, 3.184, 19.824], [-1.01, 3.182, 19.702], [-5.257, 0.45, 19.686], [-9.437, 0.453, 19.822], [-1.02, 0.45, 19.682], [-3.129, 1.807, 20.779], [-7.328, 1.823, 20.916], [-11.55, 1.819, 20.962]]}}, {"contact_face": "(0001)", "contact_strains_percent": [0.6, 0.6], "area_angstrom2": 60.0, "formula": "Al28Ga35N63Pt22Sn24", "electron_barrier_eV": 1.22, "hole_barrier_eV": 2.97, "interface_energy_J_per_m2": 1.88, "rough_electron_barrier_at_the_opposite_face_eV": 2.56, "k_mesh": [4, 4, 1], "largest_force_eV_per_angstrom": 0.022, "relaxation_settled": true, "thickest_mixed_layer_angstrom": 0.0, "contact_atoms": 46, "contact_atoms_over_3.6_angstrom_from_the_semiconductors": 34, "structure_from_the_learned_potential": {"lattice_angstrom": [[-1.573, 8.172, 0.0], [-6.291, -5.448, 0.0], [0.305, 2.481, 39.619]], "species": ["Sn", "Sn", "Sn", "Sn", "Pt", "Pt", "Pt", "Pt", "Pt", "Sn", "Sn", "Sn", "Sn", "N", "N", "N", "N", "N", "N", "N", "Ga", "Ga", "Ga", "Ga", "Ga", "Ga", "Ga", "N", "N", "N", "N", "N", "N", "N", "Al", "Al", "Al", "Al", "Al", "Al", "Al", "N", "N", "N", "N", "N", "N", "N", "Ga", "Ga", "Ga", "Ga", "Ga", "Ga", "Ga", "N", "N", "N", "N", "N", "N", "N", "Al", "Al", "Al", "Al", "Al", "Al", "Al", "N", "N", "N", "N", "N", "N", "N", "Ga", "Ga", "Ga", "Ga", "Ga", "Ga", "Ga", "N", "N", "N", "N", "N", "N", "N", "Al", "Al", "Al", "Al", "Al", "Al", "Al", "N", "N", "N", "N", "N", "N", "N", "Ga", "Ga", "Ga", "Ga", "Ga", "Ga", "Ga", "N", "N", "N", "N", "N", "N", "N", "Al", "Al", "Al", "Al", "Al", "Al", "Al", "N", "N", "N", "N", "N", "N", "N", "Ga", "Ga", "Ga", "Ga", "Ga", "Ga", "Ga", "Sn", "Sn", "Sn", "Pt", "Sn", "Pt", "Pt", "Pt", "Pt", "Sn", "Sn", "Sn", "Sn", "Pt", "Pt", "Pt", "Pt", "Sn", "Sn", "Sn", "Sn", "Pt", "Pt", "Pt", "Pt", "Sn", "Sn", "Sn", "Sn", "Pt", "Pt", "Pt", "Pt"], "cartesian_positions_angstrom": [[-0.783, 1.347, -15.427], [-3.907, -1.346, -15.425], [-1.591, 5.472, -15.426], [-4.714, 2.735, -15.351], [-6.29, -1.811, -14.069], [-2.946, 0.738, -13.93], [-3.883, 5.247, -13.933], [-7.324, 2.201, -13.927], [-4.717, 2.724, -12.709], [-4.687, -3.327, -12.656], [-5.793, 0.332, -12.654], [-2.105, 2.99, -12.654], [-1.576, -0.91, -12.203], [-1.628, 2.766, -10.567], [-4.731, -2.796, -10.57], [-6.228, 0.024, -10.568], [-3.036, -0.094, -10.492], [-4.718, 2.721, -10.51], [-0.137, -0.053, -10.489], [-3.124, 5.589, -10.494], [-4.664, -0.948, -9.927], [-3.166, 1.75, -9.905], [-6.352, -3.663, -9.926], [-1.569, 4.606, -9.927], [-4.654, 4.553, -9.906], [-6.336, 1.865, -9.904], [-1.574, -0.91, -9.538], [-4.714, -0.914, -7.94], [-3.146, 1.802, -7.919], [-6.297, -3.634, -7.939], [-1.57, 4.546, -7.94], [-4.708, 4.544, -7.92], [-6.301, 1.822, -7.919], [-1.573, -0.909, -7.68], [-4.718, -2.725, -7.352], [-4.718, 2.723, -7.35], [-6.29, 0.0, -7.352], [-1.574, 2.724, -7.353], [-3.141, 5.413, -7.275], [-6.265, -5.428, -7.274], [-3.177, 0.011, -7.274], [-4.72, -2.723, -5.45], [-6.293, -0.001, -5.45], [-3.163, 0.008, -5.397], [-4.719, 2.724, -5.447], [0.014, 0.011, -5.397], [-1.573, 2.724, -5.45], [-3.144, 5.43, -5.397], [-6.29, -3.621, -4.758], [-1.565, 4.534, -4.758], [-4.729, -0.912, -4.758], [-6.282, 1.811, -4.759], [-1.574, -0.908, -4.763], [-3.147, 1.828, -4.759], [-4.728, 4.534, -4.759], [-6.291, -3.632, -2.798], [-1.573, 4.54, -2.798], [-4.718, -0.908, -2.798], [-6.291, 1.816, -2.798], [-1.573, -0.908, -2.798], [-3.145, 1.816, -2.798], [-4.718, 4.54, -2.798], [-4.718, -2.724, -2.226], [-6.291, 0.0, -2.226], [-3.145, 0.0, -2.226], [-4.718, 2.724, -2.226], [0.0, 0.0, -2.226], [-1.573, 2.724, -2.226], [-3.145, 5.448, -2.226], [-4.718, -2.724, -0.334], [-6.291, 0.0, -0.334], [-3.145, 0.0, -0.334], [-4.718, 2.724, -0.334], [0.0, 0.0, -0.334], [-1.573, 2.724, -0.334], [-3.145, 5.448, -0.334], [-6.291, -3.632, 0.334], [-1.573, 4.54, 0.334], [-4.718, -0.908, 0.334], [-6.291, 1.816, 0.334], [-1.573, -0.908, 0.334], [-3.145, 1.816, 0.334], [-4.718, 4.54, 0.334], [-6.291, -3.632, 2.3], [-1.573, 4.54, 2.3], [-4.718, -0.908, 2.3], [-6.291, 1.816, 2.3], [-1.573, -0.908, 2.3], [-3.145, 1.816, 2.3], [-4.718, 4.54, 2.3], [-4.718, -2.724, 2.872], [-6.291, 0.0, 2.872], [-3.145, 0.0, 2.872], [-4.718, 2.724, 2.872], [0.0, 0.0, 2.872], [-1.573, 2.724, 2.872], [-3.145, 5.448, 2.872], [-4.72, -2.724, 4.779], [-6.292, 0.002, 4.768], [-3.15, 0.001, 4.777], [-4.721, 2.724, 4.77], [-0.004, 0.0, 4.79], [-1.575, 2.728, 4.781], [-3.148, 5.444, 4.778], [-6.293, -3.625, 5.418], [-1.567, 4.547, 5.421], [-4.726, -0.904, 5.418], [-6.285, 1.81, 5.418], [-1.583, -0.912, 5.413], [-3.152, 1.82, 5.416], [-4.72, 4.535, 5.42], [-4.726, -0.904, 7.391], [-4.713, 4.532, 7.402], [-1.557, 4.546, 7.4], [-3.158, 1.822, 7.395], [-1.586, -0.918, 7.417], [-6.284, 1.806, 7.395], [-6.29, -3.622, 7.434], [0.011, -0.016, 7.879], [-3.134, 5.42, 7.936], [-1.602, 2.74, 7.931], [-4.73, 2.721, 7.974], [-3.175, 0.011, 7.934], [-6.279, 0.001, 7.998], [-4.688, -2.702, 7.943], [-3.177, -0.008, 9.84], [-6.261, 0.019, 9.91], [-4.691, -2.715, 9.864], [-3.111, 5.423, 9.865], [-4.744, 2.72, 9.888], [-1.612, 2.733, 9.86], [-0.012, -0.001, 9.803], [-6.292, -3.611, 10.167], [-6.324, 1.83, 10.601], [-1.6, -0.914, 10.22], [-3.176, 1.799, 10.573], [-1.528, 4.544, 10.617], [-4.699, 4.526, 10.588], [-4.709, -0.915, 10.718], [-0.771, 4.08, 13.171], [-4.444, 4.977, 13.19], [-3.434, 1.285, 13.184], [-4.467, -1.114, 13.185], [-7.368, 2.428, 13.22], [-1.905, -0.721, 14.465], [-5.941, 0.723, 14.674], [-5.284, -3.468, 14.565], [-2.865, 3.416, 14.698], [-1.29, 1.544, 15.948], [-5.239, 2.981, 15.981], [-2.012, 5.691, 15.969], [-4.37, -1.17, 16.007], [-5.967, 0.672, 17.398], [-2.842, 3.402, 17.414], [-5.226, -3.405, 17.36], [-2.044, -0.702, 17.32], [-3.608, 1.121, 18.731], [-6.774, -1.591, 18.742], [-4.42, 5.215, 18.729], [-7.554, 2.489, 18.733], [-5.98, 0.675, 20.108], [-2.841, 3.392, 20.129], [-5.2, -3.413, 20.106], [-2.045, -0.693, 20.089], [-5.202, 2.951, 21.488], [-2.055, 5.661, 21.483], [-4.4, -1.144, 21.476], [-1.265, 1.578, 21.492], [-5.985, 0.67, 22.814], [-2.862, 3.413, 22.868], [-5.172, -3.401, 22.859], [-2.057, -0.716, 22.85]]}, "structure_relaxed_in_r2scan": {"lattice_angstrom": [[-1.573, 8.172, 0.0], [-6.291, -5.448, 0.0], [0.32, 2.462, 39.591]], "species": ["Sn", "Sn", "Sn", "Sn", "Pt", "Pt", "Pt", "Pt", "Pt", "Sn", "Sn", "Sn", "Sn", "N", "N", "N", "N", "N", "N", "N", "Ga", "Ga", "Ga", "Ga", "Ga", "Ga", "Ga", "N", "N", "N", "N", "N", "N", "N", "Al", "Al", "Al", "Al", "Al", "Al", "Al", "N", "N", "N", "N", "N", "N", "N", "Ga", "Ga", "Ga", "Ga", "Ga", "Ga", "Ga", "N", "N", "N", "N", "N", "N", "N", "Al", "Al", "Al", "Al", "Al", "Al", "Al", "N", "N", "N", "N", "N", "N", "N", "Ga", "Ga", "Ga", "Ga", "Ga", "Ga", "Ga", "N", "N", "N", "N", "N", "N", "N", "Al", "Al", "Al", "Al", "Al", "Al", "Al", "N", "N", "N", "N", "N", "N", "N", "Ga", "Ga", "Ga", "Ga", "Ga", "Ga", "Ga", "N", "N", "N", "N", "N", "N", "N", "Al", "Al", "Al", "Al", "Al", "Al", "Al", "N", "N", "N", "N", "N", "N", "N", "Ga", "Ga", "Ga", "Ga", "Ga", "Ga", "Ga", "Sn", "Sn", "Sn", "Pt", "Sn", "Pt", "Pt", "Pt", "Pt", "Sn", "Sn", "Sn", "Sn", "Pt", "Pt", "Pt", "Pt", "Sn", "Sn", "Sn", "Sn", "Pt", "Pt", "Pt", "Pt", "Sn", "Sn", "Sn", "Sn", "Pt", "Pt", "Pt", "Pt"], "cartesian_positions_angstrom": [[-0.791, 1.341, -15.432], [-3.921, -1.347, -15.429], [-1.592, 5.46, -15.446], [-4.727, 2.732, -15.359], [-6.301, -1.823, -14.061], [-2.984, 0.751, -13.943], [-3.895, 5.185, -13.985], [-7.29, 2.176, -13.968], [-4.724, 2.728, -12.701], [-4.654, -3.286, -12.645], [-5.814, 0.338, -12.649], [-2.104, 2.957, -12.641], [-1.567, -0.899, -12.229], [-1.628, 2.762, -10.555], [-4.723, -2.789, -10.555], [-6.227, 0.028, -10.559], [-3.04, -0.087, -10.466], [-4.718, 2.725, -10.465], [-0.127, -0.048, -10.475], [-3.122, 5.583, -10.479], [-4.663, -0.941, -9.924], [-3.17, 1.752, -9.896], [-6.347, -3.663, -9.928], [-1.569, 4.605, -9.931], [-4.65, 4.552, -9.898], [-6.334, 1.868, -9.9], [-1.572, -0.909, -9.549], [-4.717, -0.914, -7.927], [-3.143, 1.804, -7.9], [-6.296, -3.63, -7.929], [-1.568, 4.545, -7.931], [-4.708, 4.549, -7.902], [-6.303, 1.82, -7.902], [-1.572, -0.909, -7.682], [-4.718, -2.724, -7.35], [-4.718, 2.724, -7.354], [-6.29, 0.0, -7.35], [-1.572, 2.725, -7.351], [-3.138, 5.417, -7.279], [-6.267, -5.427, -7.28], [-3.174, 0.01, -7.28], [-4.718, -2.722, -5.439], [-6.292, -0.002, -5.439], [-3.161, 0.006, -5.392], [-4.718, 2.724, -5.44], [0.014, 0.011, -5.392], [-1.57, 2.724, -5.44], [-3.142, 5.431, -5.392], [-6.289, -3.622, -4.763], [-1.565, 4.534, -4.762], [-4.727, -0.912, -4.763], [-6.281, 1.812, -4.766], [-1.572, -0.908, -4.771], [-3.146, 1.826, -4.767], [-4.726, 4.534, -4.766], [-6.291, -3.632, -2.798], [-1.573, 4.54, -2.798], [-4.718, -0.908, -2.798], [-6.291, 1.816, -2.798], [-1.573, -0.908, -2.798], [-3.145, 1.816, -2.798], [-4.718, 4.54, -2.798], [-4.718, -2.724, -2.226], [-6.291, 0.0, -2.226], [-3.145, 0.0, -2.226], [-4.718, 2.724, -2.226], [0.0, 0.0, -2.226], [-1.573, 2.724, -2.226], [-3.145, 5.448, -2.226], [-4.718, -2.724, -0.334], [-6.291, 0.0, -0.334], [-3.145, 0.0, -0.334], [-4.718, 2.724, -0.334], [0.0, 0.0, -0.334], [-1.573, 2.724, -0.334], [-3.145, 5.448, -0.334], [-6.291, -3.632, 0.334], [-1.573, 4.54, 0.334], [-4.718, -0.908, 0.334], [-6.291, 1.816, 0.334], [-1.573, -0.908, 0.334], [-3.145, 1.816, 0.334], [-4.718, 4.54, 0.334], [-6.291, -3.632, 2.3], [-1.573, 4.54, 2.3], [-4.718, -0.908, 2.3], [-6.291, 1.816, 2.3], [-1.573, -0.908, 2.3], [-3.145, 1.816, 2.3], [-4.718, 4.54, 2.3], [-4.718, -2.724, 2.872], [-6.291, 0.0, 2.872], [-3.145, 0.0, 2.872], [-4.718, 2.724, 2.872], [0.0, 0.0, 2.872], [-1.573, 2.724, 2.872], [-3.145, 5.448, 2.872], [-4.715, -2.72, 4.773], [-6.29, 0.004, 4.765], [-3.148, 0.005, 4.771], [-4.719, 2.729, 4.766], [-0.0, 0.005, 4.779], [-1.573, 2.73, 4.774], [-3.144, 5.449, 4.772], [-6.29, -3.621, 5.425], [-1.566, 4.549, 5.43], [-4.723, -0.902, 5.428], [-6.284, 1.815, 5.424], [-1.579, -0.908, 5.419], [-3.15, 1.823, 5.425], [-4.716, 4.54, 5.43], [-4.724, -0.895, 7.39], [-4.711, 4.542, 7.398], [-1.559, 4.552, 7.397], [-3.159, 1.829, 7.39], [-1.582, -0.909, 7.394], [-6.286, 1.819, 7.387], [-6.287, -3.611, 7.41], [0.007, -0.001, 7.896], [-3.132, 5.435, 7.959], [-1.598, 2.743, 7.951], [-4.729, 2.73, 7.998], [-3.165, 0.015, 7.951], [-6.281, 0.016, 8.012], [-4.691, -2.698, 7.962], [-3.163, -0.005, 9.843], [-6.261, 0.041, 9.908], [-4.688, -2.709, 9.872], [-3.1, 5.437, 9.867], [-4.739, 2.73, 9.894], [-1.61, 2.735, 9.86], [-0.016, 0.017, 9.797], [-6.291, -3.601, 10.243], [-6.328, 1.856, 10.647], [-1.587, -0.907, 10.296], [-3.174, 1.803, 10.612], [-1.521, 4.549, 10.64], [-4.683, 4.534, 10.618], [-4.711, -0.895, 10.68], [-0.804, 4.058, 13.181], [-4.425, 4.957, 13.213], [-3.422, 1.254, 13.2], [-4.493, -1.141, 13.131], [-7.362, 2.393, 13.204], [-1.925, -0.778, 14.381], [-5.944, 0.674, 14.654], [-5.261, -3.468, 14.532], [-2.866, 3.375, 14.712], [-1.284, 1.477, 15.916], [-5.246, 2.926, 15.97], [-2.031, 5.653, 15.953], [-4.384, -1.22, 16.016], [-5.983, 0.603, 17.388], [-2.851, 3.325, 17.418], [-5.234, -3.477, 17.342], [-2.053, -0.765, 17.307], [-3.62, 1.064, 18.692], [-6.784, -1.654, 18.704], [-4.427, 5.159, 18.692], [-7.566, 2.435, 18.69], [-5.986, 0.625, 20.091], [-2.849, 3.356, 20.113], [-5.208, -3.466, 20.069], [-2.047, -0.739, 20.061], [-5.203, 2.914, 21.454], [-2.045, 5.636, 21.467], [-4.404, -1.179, 21.439], [-1.262, 1.553, 21.448], [-5.962, 0.658, 22.796], [-2.852, 3.405, 22.837], [-5.172, -3.42, 22.809], [-2.045, -0.713, 22.798]]}}], "notes_on_the_results": {"notes": ["the search could add or remove atoms at the chemical potentials given, as if from a reservoir, and the interface energy includes what that gained; had the two crystals been their only source, with pure elements left over or the alloy's proportions shifted, the same cells would give 2.04 J/m², or less if those elements reacted in turn"]}, "run_times": ["structure search with the learned potential PET-MAD, 2 runs (172 to 191 atoms): 554 to 1,149 s each on 16 vCPUs (AMD EPYC, Intel Xeon).", "r²SCAN relaxation in our DFT code, 2 runs (172 to 191 atoms): 262 to 507 s each on 16 vCPUs (AMD EPYC, Intel Xeon).", "r²SCAN single point in our DFT code (191 atoms): 855 s on 16 vCPUs (AMD EPYC).", "r²SCAN single point in our DFT code (172 atoms): 188 s on 16 vCPUs (AMD EPYC)."]}